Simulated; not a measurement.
{"formula": "Cs2Bi2ZnSe5", "space_group": "Pnma", "property": "band gap", "method": {"name": "HSE06, without phonons or spin–orbit coupling, but for the values that name the coupling", "program": "dft", "known_error": "In our tests on 56 compounds of Tl, Pb or Bi, HSE06 without spin–orbit coupling missed the measured gap by 0.5 eV on average, and was usually too wide."}, "notes": ["HSE06's band edges were sought on its k-mesh, at points where the ground state's bands lie at or near their edges, and where its own levels pointed to a narrower gap. So a place that symmetry doesn't fix is usually taken from those bands, and is only rough.", "The change that spin–orbit coupling makes to the gap is from HSE06 made self-consistent with it.", "HSE06's band edges weren't searched for again with the coupling, so its gap with that may really be narrower.", "In our tests on 16 gaps under 4 eV, HSE06 with the coupling was 0.2 eV narrower than measured on average, and it can be 1 eV narrower in an ionic crystal.", "Coordinates of k are in the reciprocal axes of the conventional cell."], "caution": "The crystal's structure or ground state is in some doubt; see the notes after the results.", "values": {"band_gap_eV": 2.03, "gap_type": "indirect", "valence_top_at": "near k = (0, 0.18, 0)", "conduction_bottom_at": "Γ", "least_direct_gap_eV": 2.12, "least_direct_gap_at": "Γ", "band_gap_with_spin_orbit_eV": 1.4, "least_direct_gap_with_spin_orbit_eV": 1.47}, "structure": {"cell": {"a": 16.406, "b": 4.238, "c": 18.749}, "sites": [["Cs", "4c", 0.0049, 0.25, 0.1233], ["Cs", "4c", 0.46, 0.25, 0.8821], ["Bi", "4c", 0.253, 0.25, 0.5174], ["Bi", "4c", 0.2922, 0.25, 0.1985], ["Zn", "4c", 0.2034, 0.25, 0.8562], ["Se", "4c", 0.1041, 0.25, 0.7564], ["Se", "4c", 0.1362, 0.25, 0.9732], ["Se", "4c", 0.2134, 0.25, 0.3453], ["Se", "4c", 0.3214, 0.25, 0.6524], ["Se", "4c", 0.3674, 0.25, 0.0601]], "relaxed_in": "r²SCAN+rVV10", "starting_structure": "a measured one from the Crystallography Open Database"}, "ground_state": {"method": "r²SCAN+rVV10", "program": "dft", "energy_above_hull_meV_per_atom": 0, "band_gap_eV": 1.71, "band_gap_with_spin_orbit_eV": 1.13, "magnetic_order": "none"}, "notes_on_the_results": {"notes": ["At their nearest, the two edges' k-points lie 0.27 Å⁻¹ apart.", "The remaining notes are on the crystal's structure and ground state.", "The ground state's band edges weren't searched for again with spin–orbit coupling, so its gap with that may be too wide."]}, "run_times": {"this_property": ["HSE06 single point with band energies, 2 runs (40 atoms, 4 k-points): 32 s (bands at 2 k-points) and 79 s (bands at 10 k-points) on 32 vCPUs.", "HSE06+SOC single point with band energies (40 atoms, 4 k-points, bands at 2 k-points): 4.1 min on 32 vCPUs (AMD EPYC).", "Together these used 3.2 vCPU-hours."]}}